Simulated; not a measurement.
{"formula": "Sr2CoGe2O7", "space_group": "P-42_1m", "property": "phonon spectrum", "method": {"name": "harmonic phonons by finite displacements in r²SCAN+U", "program": "The DFT code for the forces and phonopy 4.13 for the interpolation, with our own scripts for the force constants and sums", "known_error": "In our tests of r²SCAN on magnetic insulators, mostly with a U, the highest optical frequency at Γ, without any longitudinal shift, was typically 1% from the measured one and at worst 35% (17 crystals), and the entropy, which lacks the spins' part, up to 22% too low (4)."}, "notes": ["The force constants are from frozen waves at 6 distinct wavevectors, on a superlattice that is at least 10 Å across.", "The LO–TO splitting is from Born charges and ε∞ found by perturbation theory with PBEsol+U, on the crystal as relaxed in PBEsol+U, with a U of 3.32 eV on Co, so the longitudinal modes and the highest frequency are less sure than the rest.", "The optical frequencies at Γ are without the shift of the longitudinal modes.", "The sums over the modes are given whether or not the crystal survives to each temperature, and leave out anharmonicity, thermal expansion and the spins' part.", "An instability between the calculated wavevectors could be missed, as could a weak one to a uniform strain.", "The Debye temperature is that of a Debye spectrum with the same mean frequency, and can lie far from the usual one, which rests on the sound waves.", "The dispersion's lines are in the reciprocal axes of the conventional cell, and run from Γ up to the wave that doubles the primitive cell. A point with * is interpolated, which is least sure for the lowest branches, and can make a real mode imaginary. At ζ = 0 the longitudinal modes have their shift for that direction.", "The remaining notes are on the crystal's structure and ground state.", "In our tests on oxides, the gap in r²SCAN with a U missed measured ones by 0.5 eV on average, and was about as often too wide as too narrow.", "r²SCAN+U can choose the wrong magnetic order, or give one to a crystal that really has none."], "structure": {"cell": {"a": 8.183, "c": 5.328}, "sites": [["Sr", "4e", 0.1653, 0.6653, 0.4933], ["Co", "2a", 0, 0, 0], ["Ge", "4e", 0.3574, 0.8574, 0.0496], ["O", "2c", 0, 0.5, 0.8181], ["O", "4e", 0.3616, 0.8616, 0.7263], ["O", "8f", 0.0815, 0.1798, 0.7909]], "relaxed_in": "r²SCAN+U (U = 2.3 eV on Co)", "starting_structure": "a measured one from the Crystallography Open Database"}, "values": {"has_imaginary_modes": false, "highest_frequency_cm-1": 861, "optical_frequencies_at_gamma_cm-1": [61, 65, 65, 70, 104, 104, 107, 107, 108, 118, 118, 122, 130, 134, 140, 142, 142, 142, 153, 160, 177, 177, 192, 192, 203, 212, 213, 217, 223, 226, 226, 245, 245, 254, 277, 279, 279, 301, 307, 311, 311, 362, 401, 401, 410, 437, 447, 447, 458, 471, 489, 499, 499, 513, 524, 702, 702, 705, 705, 718, 763, 766, 769, 769, 781, 782, 790, 852, 852], "highest_longitudinal_frequency_at_gamma_cm-1": 861, "frequencies_at_zone_boundary_cm-1": {"X": [38, 38, 57, 57, 70, 70, 92, 92, 97, 97, 101, 101, 118, 118, 131, 131, 134, 134, 142, 142, 152, 152, 178, 178, 186, 186, 198, 198, 200, 200, 218, 218, 224, 224, 249, 249, 259, 259, 276, 276, 315, 315, 334, 334, 398, 398, 406, 406, 442, 442, 459, 459, 481, 481, 499, 499, 519, 519, 703, 703, 712, 712, 762, 762, 765, 765, 779, 779, 787, 787, 857, 857], "A": [52, 52, 68, 68, 78, 78, 92, 92, 93, 93, 110, 110, 111, 111, 113, 113, 124, 124, 148, 148, 148, 148, 169, 169, 177, 177, 182, 182, 199, 199, 212, 212, 217, 217, 249, 249, 276, 276, 290, 290, 313, 313, 324, 324, 378, 378, 379, 379, 443, 443, 459, 459, 477, 477, 511, 511, 537, 537, 703, 703, 718, 718, 756, 756, 757, 757, 791, 791, 800, 800, 847, 847], "R": [58, 58, 76, 76, 82, 82, 88, 88, 93, 93, 100, 100, 104, 104, 116, 116, 123, 123, 143, 143, 147, 147, 168, 168, 179, 179, 191, 191, 199, 199, 207, 207, 224, 224, 254, 254, 265, 265, 295, 295, 310, 310, 328, 328, 362, 362, 390, 390, 444, 444, 456, 456, 481, 481, 505, 505, 541, 541, 703, 703, 716, 716, 742, 742, 767, 767, 786, 786, 806, 806, 846, 846], "Z": [61, 61, 70, 72, 72, 75, 86, 86, 98, 98, 100, 100, 109, 109, 114, 114, 120, 127, 127, 134, 151, 159, 163, 163, 172, 185, 185, 200, 204, 210, 210, 226, 227, 227, 250, 250, 265, 289, 289, 290, 293, 302, 320, 320, 366, 382, 382, 388, 443, 447, 447, 460, 476, 489, 503, 503, 539, 553, 703, 703, 704, 704, 727, 766, 768, 770, 781, 781, 795, 826, 846, 846], "M": [62, 62, 62, 62, 71, 71, 77, 77, 92, 92, 103, 103, 104, 104, 132, 132, 136, 136, 152, 152, 163, 163, 168, 168, 183, 183, 192, 192, 200, 200, 211, 211, 230, 230, 249, 249, 256, 256, 292, 292, 311, 311, 325, 325, 397, 397, 412, 412, 443, 443, 451, 451, 486, 486, 499, 499, 519, 519, 703, 703, 715, 715, 762, 762, 763, 763, 780, 780, 787, 787, 856, 856]}, "dispersion_cm-1": {"(ζ, 0, 0)": {"ζ = 0": [0, 0, 0, 61, 65, 65, 70, 104, 107, 107, 108, 115, 118, 121, 122, 130, 134, 140, 142, 142, 146, 153, 160, 177, 177, 192, 200, 203, 212, 213, 217, 223, 226, 230, 245, 247, 254, 277, 279, 279, 301, 307, 311, 362, 373, 401, 410, 411, 437, 447, 458, 460, 471, 489, 499, 499, 513, 524, 703, 704, 705, 718, 757, 763, 766, 769, 775, 781, 782, 790, 852, 861], "ζ = 1/4*": [24, 31, 49, 54, 59, 65, 86, 95, 102, 102, 106, 107, 116, 116, 129, 133, 137, 139, 140, 144, 145, 158, 166, 169, 185, 191, 197, 201, 209, 210, 216, 218, 223, 230, 245, 252, 255, 268, 269, 283, 310, 311, 319, 350, 384, 401, 408, 410, 438, 445, 458, 460, 474, 487, 499, 499, 515, 522, 703, 704, 707, 716, 759, 763, 765, 767, 777, 780, 784, 789, 854, 860], "ζ = 1/2": [38, 38, 57, 57, 70, 70, 92, 92, 97, 97, 101, 101, 118, 118, 131, 131, 134, 134, 142, 142, 152, 152, 178, 178, 186, 186, 198, 198, 200, 200, 218, 218, 224, 224, 249, 249, 259, 259, 276, 276, 315, 315, 334, 334, 398, 398, 406, 406, 442, 442, 459, 459, 481, 481, 499, 499, 519, 519, 703, 703, 712, 712, 762, 762, 765, 765, 779, 779, 787, 787, 857, 857]}, "(ζ, ζ, 0)": {"ζ = 0": [0, 0, 0, 61, 65, 65, 70, 104, 107, 107, 108, 115, 118, 121, 122, 130, 134, 140, 142, 142, 146, 153, 160, 177, 177, 192, 200, 203, 212, 213, 217, 223, 226, 230, 245, 247, 254, 277, 279, 279, 301, 307, 311, 362, 373, 401, 410, 411, 437, 447, 458, 460, 471, 489, 499, 499, 513, 524, 703, 704, 705, 718, 757, 763, 766, 769, 775, 781, 782, 790, 852, 861], "ζ = 1/4*": [34, 38, 47, 64, 67, 77, 86, 87, 93, 102, 105, 108, 108, 119, 123, 129, 131, 135, 144, 147, 152, 157, 173, 174, 180, 191, 193, 197, 200, 212, 217, 222, 223, 227, 248, 249, 256, 260, 272, 288, 311, 317, 319, 341, 389, 405, 406, 410, 439, 445, 455, 457, 477, 488, 499, 499, 516, 521, 703, 704, 709, 717, 759, 763, 765, 766, 777, 780, 785, 789, 854, 859], "ζ = 1/2": [62, 62, 62, 62, 71, 71, 77, 77, 92, 92, 103, 103, 104, 104, 132, 132, 136, 136, 152, 152, 163, 163, 168, 168, 183, 183, 192, 192, 200, 200, 211, 211, 230, 230, 249, 249, 256, 256, 292, 292, 311, 311, 325, 325, 397, 397, 412, 412, 443, 443, 451, 451, 486, 486, 499, 499, 519, 519, 703, 703, 715, 715, 762, 762, 763, 763, 780, 780, 787, 787, 856, 856]}, "(0, 0, ζ)": {"ζ = 0": [0, 0, 0, 61, 65, 65, 70, 104, 104, 107, 107, 108, 118, 118, 122, 130, 134, 140, 142, 142, 153, 156, 164, 177, 177, 192, 192, 212, 213, 217, 223, 226, 226, 233, 245, 245, 254, 279, 279, 280, 301, 307, 311, 311, 362, 401, 401, 411, 437, 447, 447, 458, 471, 491, 499, 499, 524, 560, 703, 703, 705, 705, 718, 766, 767, 769, 769, 782, 790, 825, 852, 852], "ζ = 1/4*": [39, 39, 62, 70, 70, 72, 83, 97, 97, 105, 105, 106, 113, 113, 117, 122, 126, 131, 136, 136, 139, 157, 166, 166, 175, 190, 190, 197, 210, 216, 223, 226, 226, 226, 248, 248, 266, 281, 284, 284, 299, 301, 315, 315, 363, 392, 392, 399, 440, 447, 447, 459, 473, 490, 501, 501, 531, 557, 703, 703, 704, 704, 722, 767, 770, 774, 775, 775, 792, 825, 849, 849], "ζ = 1/2": [61, 61, 70, 72, 72, 75, 86, 86, 98, 98, 100, 100, 109, 109, 114, 114, 120, 127, 127, 134, 151, 159, 163, 163, 172, 185, 185, 200, 204, 210, 210, 226, 227, 227, 250, 250, 265, 289, 289, 290, 293, 302, 320, 320, 366, 382, 382, 388, 443, 447, 447, 460, 476, 489, 503, 503, 539, 553, 703, 703, 704, 704, 727, 766, 768, 770, 781, 781, 795, 826, 846, 846]}}, "density_of_states": {"bin_width_cm-1": 50, "percent_of_modes": [2, 12, 15, 10, 9, 7, 5, 4, 4, 6, 5, 0, 0, 0, 7, 9, 2, 2]}, "mean_frequency_cm-1": 342, "mean_frequency_by_element_cm-1": {"Sr": 123, "Co": 214, "Ge": 295, "O": 436}, "debye_temperature_of_the_mean_frequency_K": 656, "widest_gap_cm-1": 142, "branch_groups": [{"branches": 34, "range_cm-1": [0, 233], "kinetic_energy_percent": {"Sr": 34, "O": 32, "Ge": 20, "Co": 13}}, {"branches": 14, "range_cm-1": [245, 412], "kinetic_energy_percent": {"O": 76, "Ge": 17}}, {"branches": 4, "range_cm-1": [437, 460], "kinetic_energy_percent": {"O": 82, "Co": 14}}, {"branches": 2, "range_cm-1": [471, 491], "kinetic_energy_percent": {"O": 75, "Ge": 20}}, {"branches": 4, "range_cm-1": [499, 560], "kinetic_energy_percent": {"O": 84, "Ge": 11}}, {"branches": 12, "range_cm-1": [702, 826], "kinetic_energy_percent": {"O": 86, "Ge": 14}}, {"branches": 2, "range_cm-1": [846, 861], "kinetic_energy_percent": {"O": 95}}], "zero_point_energy_meV_per_atom": 63.6, "vibrational_free_energy_meV_per_atom": {"50 K": 63, "100 K": 61, "200 K": 49, "298 K": 29, "600 K": -69, "1000 K": -254}, "vibrational_entropy_J_per_K_mol_atoms": {"50 K": 2.2, "100 K": 7.1, "200 K": 16.1, "298 K": 23.1, "600 K": 38.1, "1000 K": 50.2}, "isochoric_heat_capacity_J_per_K_mol_atoms": {"50 K": 4.5, "100 K": 9.9, "200 K": 16.0, "298 K": 19.3, "600 K": 23.1, "1000 K": 24.2}, "isochoric_specific_heat_at_298_K_J_per_g_K": 0.471, "mean_on_site_force_constant_N_per_m": {"Sr": 98, "Co": 219, "Ge": 597, "O": 235}, "rms_displacement_along_one_axis_at_298_K_Å": {"Sr": 0.101, "Co": 0.088, "Ge": 0.079, "O": 0.114}, "rms_displacement_along_one_axis_at_0_K_Å": {"Sr": 0.044, "Co": 0.043, "Ge": 0.038, "O": 0.063}, "rms_displacement_by_axis_at_298_K_Å": {"Sr": {"c": 0.094, "perpendicular to c": 0.105}, "Co": {"c": 0.096, "perpendicular to c": 0.085}, "Ge": {"c": 0.074, "perpendicular to c": 0.082}, "O": {"c": 0.094, "perpendicular to c": 0.123}}}, "ground_state": {"method": "r²SCAN+U", "program": "dft", "energy_above_hull_meV_per_atom": 0, "magnetic_order": "antiferromagnetic"}, "notes_on_the_results": {"notes": ["The zone's boundary is listed only where a wave doubles the cell. The softest mode there has 40% of its kinetic energy on Sr, 35% on O and 17% on Ge. O moves furthest.", "The forces are those of its calculated antiferromagnetic order at 0 K."]}, "run_times": {"this_property": ["r²SCAN+U single point, 93 runs (spin-polarised): from 33 s (24 atoms, 64 k-points) to 2.5 min (48 atoms, 32 k-points) on 16 vCPUs, summing to 2.1 h.", "PBEsol+U single point, 4 runs (24 atoms, spin-polarised): from 13 s (16 k-points, light settings) to 25 s (24 k-points) on 4 vCPUs (AMD EPYC), summing to 73 s.", "PBEsol+U single point (24 atoms, 175 k-points, spin-polarised): 28 s on 16 vCPUs (AMD EPYC).", "PBEsol+U search for the lowest filling of the orbitals, 2 runs (24 atoms, 8 k-points, spin-polarised, light settings): 13 to 40 s each on 4 vCPUs (AMD EPYC).", "PBEsol+U relaxation (24 atoms, 24 k-points, spin-polarised, 6 steps): 17 s on 16 vCPUs (AMD EPYC).", "PBEsol+U single point with band energies, 2 runs (24 atoms, 175 k-points, spin-polarised): 22 s (bands at 15 k-points) and 32 s (bands at 43 k-points) on 16 vCPUs (AMD EPYC).", "PBEsol+U DFPT permittivity and Born charges with their ground state (24 atoms, 48 k-points, 96-point k-mesh for the field's response in a reduced basis, spin-polarised): 4.7 min on 16 vCPUs (AMD EPYC).", "phonopy, phonon spectrum and thermal properties from given force constants (24 atoms): 6 s on 4 vCPUs (Intel Xeon).", "phonopy, phonon density of states from given force constants (24 atoms): 2 s on 4 vCPUs (Intel Xeon).", "phonopy, phonon dispersion from given force constants (24 atoms): 2 s on 4 vCPUs (Intel Xeon).", "Together these used 35 vCPU-hours."]}}